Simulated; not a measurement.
{"formula": "PdSe2O5", "space_group": "C2/c", "property": "point defect", "of": {"defect": "O vacancy", "site": ["O", "8f", 0.1296, 0.2299, 0.1266]}, "method": {"name": "DD-RSH-CAM supercell at one k-point, with the atoms held where r²SCAN+rVV10 left them after a search in PBEsol, and corrected for its size", "program": "VASP 6.6.1, with our DFT code for the band gap and the permittivities, and pydefect 0.10.1 for the correction", "known_error": "Seven anion vacancies' levels were 0.2 eV from measured ones on average."}, "notes": ["VASP then ran DD-RSH-CAM on one of the defect's structures and on the perfect cell, with the atoms held. Those are the states that were stable in r²SCAN or might become so, and the hybrid hasn't tested any other charge. The valence-band top is the perfect cell's highest level, moved by r²SCAN's step from its k-point to the true top, and the gap of 4.8 eV is DD-RSH-CAM's by our DFT code. DD-RSH-CAM's share of exact exchange falls from 100% at short range to 23% at long range, which is the inverse of the crystal's electronic permittivity, and is half way between at 0.4 Å. Where a band edge is made of d levels whose shell isn't full, DD-RSH-CAM's gap can be far too wide: by 1 to 3 eV in the monoxides from MnO to NiO (Liu et al., 2020, J. Phys.: Condens. Matter 32, 015502). In our tests it is 0.7 eV too wide in TiO₂, whose shell is empty, and in LiCoO₂, whose cobalt has no moment, it is 6.5 eV where HSE06 gives 4.2.", "The remaining notes are on the crystal's structure and ground state.", "In our tests on compounds of Rh, Ir, Pd, Pt or Au with oxygen or a halogen, the gap in r²SCAN+rVV10 was typically 30 to 50% narrower than HSE06's, which may itself be too wide."], "caution": "Some of these results are doubtful; see the notes after them.", "structure": {"cell": {"a": 12.172, "b": 5.598, "c": 7.065, "beta": 107.59}, "sites": [["Pd", "4a", 0, 0, 0], ["Se", "8f", 0.1397, 0.4115, 0.3208], ["O", "4e", 0, 0.5509, 0.25], ["O", "8f", 0.1296, 0.2299, 0.1266], ["O", "8f", 0.1292, 0.2314, 0.5076]], "relaxed_in": "r²SCAN+rVV10", "starting_structure": "a measured one from the Crystallography Open Database"}, "values": {"host_band_gap_eV": 4.79, "stable_charges": [0], "further_charges_may_be_stable": true, "transition_levels": []}, "ground_state": {"method": "r²SCAN+rVV10", "program": "our DFT code", "energy_above_hull_meV_per_atom": 0, "magnetic_order": "none"}, "notes_on_the_results": {"notes": ["Charges from +2 to 0 were calculated, in a supercell of 80 atoms whose images lie 10.4 Å apart. There, at one mean-value k-point, away from Γ, VASP relaxed eight defect structures with PBEsol, and then, with r²SCAN+rVV10, the best at each charge that the defect held. A relaxation stops, often at its first step in the second functional, once it is predicted to gain under 4 meV more in the first or 8 meV in the second, and that gain is counted. One that runs out of steps may have up to 50 meV left. The size correction (after Kumagai and Oba) uses a static permittivity of 5.7 to 8.3 by axis. Of three sites it is on the one that is lowest at a charge of +2, by 0.18 and 0.28 eV in PBEsol. Its other charges were started only there, and on another site its levels may differ.", "The defect is neutral at every Fermi level, with no level found in the gap. No positive state was found to be stable in the gap. No negative state was found to be stable in the gap.", "Counting from the valence-band top, the study from r²SCAN+rVV10's energies, in HSE06's gap of 2.9 eV, has no level in the gap.", "At a charge of 0, its nearest Se (at first 1.68 Å away) moves about 0.8 Å inwards, and its nearest Pd (at first 2.02 Å away) moves about 0.05 Å outwards.", "At a charge of 0, DD-RSH-CAM leaves a force of 2.2 eV/Å, net of any in the perfect cell, on an atom, so that state might gain up to some tenths of an eV by relaxing.", "No run was made at a negative charge, since the search stops where PBEsol shows no level of the defect's own for more electrons, so such a state isn't ruled out."]}, "run_times": {"this_property": ["Our DFT code, r²SCAN DFPT permittivity and Born charges with their ground state (16 atoms, 120 k-points, further k-points of its own for the field's response): 45 s on 16 vCPUs (AMD EPYC).", "Our DFT code, RPA@r²SCAN dielectric matrix at one q-point with its ground state (16 atoms, 4 k-points, 957 empty bands, 150 eV screening cutoff): 22 s on 16 vCPUs (AMD EPYC).", "Our DFT code, DD-RSH-CAM single point (16 atoms, 75 k-points): 2.4 min on 16 vCPUs (AMD EPYC).", "Our DFT code, DD-RSH-CAM's screened stand-in single point with band energies (16 atoms, 75 k-points, bands at 2 k-points): 2.7 min on 16 vCPUs (AMD EPYC).", "Our DFT code, r²SCAN single point, 2 runs (16 atoms): 14 s (48 k-points) and 14 s (200 k-points) on 4 vCPUs.", "Our DFT code, r²SCAN single point with band energies (16 atoms, 48 k-points, bands at 88 k-points): 10 s on 16 vCPUs (AMD EPYC).", "Our DFT code, r²SCAN single point with band energies, 2 runs (16 atoms): 13 s (48 k-points, bands at 26 k-points) and 14 s (108 k-points, bands at 4 k-points) on 4 vCPUs.", "Our DFT code, HSE06 single point with band energies (16 atoms, 75 k-points, bands at 2 k-points): 1.8 min on 16 vCPUs (AMD EPYC).", "Our DFT code, r²SCAN DFPT Γ-point phonons, permittivity and Born charges with their ground state (16 atoms, 120 k-points, further k-points of its own for the field's response): 1.9 min on 16 vCPUs (AMD EPYC).", "pydefect, finite-size charge corrections, 5 runs: 2 to 3 s each on 4 vCPUs (AMD EPYC), summing to 14 s.", "Its runs, timed or not, include those on the perfect crystal, and the semilocal search for the defect's structures."]}}